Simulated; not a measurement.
{"formula": "Fe2(TeO3)Cl2", "space_group": "P2_1/m", "property": "refractive index and optical absorption", "method": {"name": "r²SCAN+U+rVV10 by independent particles, moved to HSE06's gap, without excitons, local fields, phonons or spin–orbit coupling", "program": "dft", "known_error": "We have no test on magnets, and in our tests on 54 other crystals with direct gaps over 1.2 eV, it missed the refractive index measured below the gap by 3% on average."}, "notes": ["In a magnet one shift for all transitions is crude, and those within an ion's own shell, which colour many such crystals, are missing. Local fields would lower the index and the absorption most for light polarised perpendicular to its layers. In our tests on four layered semiconductors, that index less the one within the layers was 0.2 to 0.6 too high, so a large birefringence may be half the real one, and a small one many times too small or of the wrong sign. If p, d or f levels of Te form a band edge, spin–orbit coupling mixes them, which can brighten a weak or forbidden transition, though not one that parity forbids, and can shrink the spread between polarisations.", "The onsets share the error of HSE06's gap. In our tests on 44 magnetic insulators of 3d metals, HSE06 missed the measured gap, mostly an edge of absorption, by 0.7 eV on average, and was usually too wide.", "The remaining notes are on the crystal's structure and ground state.", "In our tests on oxides, the gap in r²SCAN with a U missed measured ones by 0.5 eV on average, and was about as often too wide as too narrow.", "r²SCAN+U+rVV10 can choose the wrong magnetic order, or give one to a crystal that really has none."], "structure": {"cell": {"a": 5.141, "b": 6.732, "c": 8.122, "beta": 105.84}, "sites": [["Fe", "2a", 0, 0, 0], ["Fe", "2e", 0.2677, 0.25, 0.7886], ["O", "2e", 0.2695, 0.25, 0.0784], ["O", "4f", 0.2447, 0.5406, 0.8417], ["Te", "2e", 0.6047, 0.25, 0.2567], ["Cl", "2e", 0.1644, 0.25, 0.4853], ["Cl", "2e", 0.7492, 0.25, 0.7822]], "relaxed_in": "r²SCAN+U+rVV10 (U = 2.5 eV on Fe)", "starting_structure": "a guess, made by putting other elements into another crystal's structure, and relaxing or resizing it with learned potentials"}, "values": {"refractive_index_at_long_wavelengths": 2.02, "electronic_permittivity": 4.08, "refractive_index_at_589_nm": 2.08, "refractive_index_at_589_nm_by_polarisation": {"at 5° from c": 2.02, "along b": 2.04, "nearly perpendicular to the bc plane": 2.18}, "birefringence_at_long_wavelengths": 0.14, "birefringence_at_589_nm": 0.163, "abbe_number": 22, "onset_of_direct_absorption_at_1_per_μm_eV": 3.67, "onset_above_band_gap_eV": 0.42, "onset_of_direct_absorption_at_10_per_μm_eV": 4.52, "direct_absorption_at_589_nm_per_μm": 0, "efficiency_of_an_ideal_solar_cell_0.5_μm_thick_by_direct_absorption_percent": 0.9}, "ground_state": {"method": "r²SCAN+U+rVV10", "program": "dft", "energy_above_hull_meV_per_atom": 5, "magnetic_order": "antiferromagnetic"}, "notes_on_the_results": {"notes": ["Every transition is moved up by 0.58 eV, which makes the least direct gap 3.26 eV, as in HSE06. That is also its band gap, to within 0.02 eV.", "The transition across r²SCAN+U+rVV10's least direct gap is forbidden or nearly so: its Kane energy 2|p|²/m is under 0.01 eV. The first transition at that point whose mean Kane energy is 1 eV or more lies 1.63 eV higher.", "Direct absorption that is under 1 per μm, but can still matter in a thick piece, begins at the least direct gap of 3.26 eV.", "Some polarisation reaches 1 per μm at 3.59 eV, and at 3.79 eV all of them do, a spread of 0.20 eV. The first polarisation lies at 22° from c and the last along b, 90° apart.", "Up to 10 eV, the mean ε₂, smoothed by 0.1 eV, has peaks of 3.5 at 5.2 eV and 4.3 at 6.1 eV."]}, "run_times": {"this_property": ["HSE06 single point with band energies (32 atoms, 18 k-points, bands at 6 k-points, spin-polarised): 2.4 min on 32 vCPUs (Intel Xeon).", "r²SCAN+U+rVV10 single point with independent-particle optics (32 atoms, 72 k-points, 309 bands, k·p interpolation between the k-points, spin-polarised): 1.9 min on 16 vCPUs (AMD EPYC).", "r²SCAN+U+rVV10 single point with independent-particle optics (32 atoms, 72 k-points, 1 k-point for the optics, 94 empty bands, spin-polarised): 2.0 min on 16 vCPUs (AMD EPYC).", "Together these used 2.3 vCPU-hours."]}}